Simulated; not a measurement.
{"material": "PtSTe on PdSe₂", "family": "stacked monolayers of transition-metal dichalcogenides", "design": {"first": "PdSe2", "second": "PtSTe"}, "method": "VASP, version 6.6.1. Each free sheet is relaxed in r²SCAN+rVV10 within its structure type, after a rough relaxation in PBEsol. Its band edges against the vacuum are HSE06's, plus the shift that spin–orbit coupling gives them in r²SCAN. A common cell of the two, strained by up to about 3% and relaxed in r²SCAN+rVV10, gives the binding energy, the spacing, and the dipole that joining makes, which is added to the free sheets' offsets.", "check_against_measurements": {"summary": "Five measured barriers for electrons, all between dichalcogenides of Mo, W or Pt, were missed by 0.07 eV on average, and the difference between two that share a sheet by 0.13 eV, against 0.29 for predicting no change. Three are differences of excitons' energies that neglect their binding, so are probably too small (Baranowski 2017, Catanzaro 2023, Zhao 2024), one is converted from a valence offset (Li 2021, with Goryca 2019's gaps), and the only one from tunnelling spectra was missed by 0.26 eV (Zhang 2025). No polar sheet, no sheet of Zr, Hf or Pd, and no gap or binding energy was checked.", "properties": {"barrier for electrons": {"bar": "missed, with only five measured junctions and four independent changes, where it asks for six of each (their error in a change was 0.13 eV, against 0.29 for predicting none)", "least_change_taken_as_resolved": "0.3 eV"}}, "failed": {"barrier for holes": "an error in a change of 1.12 eV, against a bar of 0.35 and 1.07 for predicting no change, mostly through three doubtful measurements among nine"}}, "no_result": "The stack's relaxation did not settle.", "run_times": ["r²SCAN+rVV10 relaxation of a free sheet in VASP, on 6×6 k-points (6 atoms): 1,271 s on 16 vCPUs (Intel Xeon).", "r²SCAN and HSE06 bands of a free sheet in VASP, on 8×8 k-points (6 atoms): 266 s on 16 vCPUs (AMD EPYC).", "r²SCAN bands of a free sheet with spin–orbit coupling in VASP, on 16×16 k-points (6 atoms): 505 s on 16 vCPUs (AMD EPYC).", "r²SCAN+rVV10 relaxation of a free sheet in VASP, on 8×8 k-points (3 atoms): 341 s on 16 vCPUs (Intel Xeon).", "r²SCAN and HSE06 bands of a free sheet in VASP, on 12×12 k-points (3 atoms): 122 s on 16 vCPUs (AMD EPYC).", "r²SCAN bands of a free sheet with spin–orbit coupling in VASP, on 24×24 k-points (3 atoms): 206 s on 16 vCPUs (Intel Xeon).", "r²SCAN+rVV10 search for the stack's spacing in VASP, on 2×1 k-points (114 atoms): 1,082 s on 60 vCPUs (Intel Xeon).", "r²SCAN+rVV10 relaxation of the stack in VASP, on 2×1 k-points, 5 runs (114 atoms): 1,775 to 3,007 s each on 60 vCPUs (Intel Xeon)."]}